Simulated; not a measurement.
{"formula": "ScAsS3", "space_group": "Pnma", "property": "point defect", "of": {"defect": "Ni on Sc's site"}, "method": {"name": "HSE06 supercell at one k-point, with the atoms held where r²SCAN+rVV10 left them after a search in PBEsol, and corrected for its size", "program": "VASP 6.6.1, with our DFT code for the band gap and the permittivities, and pydefect 0.10.1 for the correction", "known_error": "Twelve levels of V to Ni in five semiconductors, none an oxide or halide, lay 0.2 eV too near the valence band on average and up to 0.75."}, "notes": ["Charges from +1 to −3 were calculated, in a supercell of 60 atoms whose images lie 9.5 Å apart. There, at one mean-value k-point, away from Γ, VASP relaxed 29 defect structures with PBEsol, and then, with r²SCAN+rVV10, the best at each charge that the defect held. A relaxation stops, often at its first step in the second functional, once it is predicted to gain under 4 meV more in the first or 8 meV in the second, and that gain is counted. One that runs out of steps may have up to 50 meV left. The size correction (after Kumagai and Oba) uses a static permittivity of 14 to 21 by axis.", "VASP then ran HSE06 on four of the defect's structures and on the perfect cell, with the atoms held. Those are the states that were stable in r²SCAN or might become so, with any other spin that lay lowest in PBEsol but that neither of the two could hold, and the hybrid hasn't tested any other charge. The valence-band top is the perfect cell's highest level, moved by r²SCAN's step from its k-point to the true top, and the gap of 1.6 eV is HSE06's by our DFT code.", "Where Ni has a partly filled d or f shell, its levels are less sure, since its structures and spins come from semilocal functionals, and a hybrid too can misplace such a shell.", "Only the nearest neighbours are listed, so longer bonds may be left out."], "caution": "The crystal's structure or ground state is in some doubt; see the notes after the results.", "values": {"host_band_gap_eV": 1.59, "stable_charges": [1, 0, -1], "transition_levels": [{"charges": "+1/0", "above_valence_band_eV": 0.35, "below_conduction_band_eV": 1.24}, {"charges": "0/-1", "above_valence_band_eV": 0.65, "below_conduction_band_eV": 0.94}]}, "structure": {"cell": {"a": 9.532, "b": 3.614, "c": 12.889}, "sites": [["Sc", "4c", 0.1503, 0.25, 0.0364], ["As", "4c", 0.0607, 0.25, 0.639], ["S", "4c", 0.1624, 0.25, 0.478], ["S", "4c", 0.304, 0.25, 0.2062], ["S", "4c", 0.4926, 0.25, 0.6183]], "relaxed_in": "r²SCAN+rVV10", "starting_structure": "a calculated one from the Alexandria database"}, "ground_state": {"method": "r²SCAN+rVV10", "program": "our DFT code", "energy_above_hull_meV_per_atom": 48, "magnetic_order": "none"}, "notes_on_the_results": {"notes": ["As the Fermi level rises through the gap, the defect's charge goes from +1 to 0, then −1. (+1/0) lies 0.35 eV above the valence-band top and 1.24 eV below the conduction-band bottom. (0/−1) lies 0.65 eV above the valence-band top and 0.94 eV below the conduction-band bottom.", "Counting from the valence-band top, the study from r²SCAN+rVV10's energies, in the same gap, has (+1/0) at 0.63 eV; (0/−1) at 1.01 eV.", "At a charge of −1, with two unpaired electrons and 84% of the atoms' spin on one Ni, it has 6 S at 2.37 to 2.73 Å, where Sc had 6 S at 2.50 to 2.65 Å. At a charge of 0, with one unpaired electron and 77% of the atoms' spin on one Ni, it has 5 S at 2.25 to 2.36 Å, where Sc had 6 S at 2.50 to 2.65 Å (of which 1 S is now 3.08 Å away), and lies 0.3 Å off the site. At a charge of +1, it has 6 S at 2.26 to 2.41 Å, where Sc had 6 S at 2.50 to 2.65 Å.", "The remaining notes are on the crystal's structure and ground state.", "At its size, the gap in r²SCAN+rVV10 is typically 20 to 40% too narrow, by our tests, and can be under half the real one."]}, "run_times": {"this_property": ["Our DFT code, r²SCAN single point, 2 runs (20 atoms): 14 s (20 k-points) and 29 s (84 k-points) on 4 vCPUs (AMD EPYC).", "Our DFT code, r²SCAN single point with band energies (20 atoms, 20 k-points, bands at 66 k-points): 11 s on 16 vCPUs (AMD EPYC).", "Our DFT code, r²SCAN single point with band energies, 5 runs (20 atoms): from 13 s (20 k-points, bands at 5 k-points) to 19 s (20 k-points, bands at 14 k-points) on 4 vCPUs (AMD EPYC), summing to 83 s.", "Our DFT code, HSE06 single point with band energies (20 atoms, 48 k-points, bands at 2 k-points): 2.0 min on 32 vCPUs (AMD EPYC).", "Our DFT code, r²SCAN DFPT Γ-point phonons, permittivity and Born charges with their ground state (20 atoms, 60 k-points, further k-points of its own for the field's response): 2.6 min on 16 vCPUs (AMD EPYC).", "pydefect, finite-size charge corrections, 33 runs: 2 to 4 s each on 4 vCPUs, summing to 80 s.", "Its runs, timed or not, include those on the perfect crystal, and the semilocal search for the defect's structures."]}}